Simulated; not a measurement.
{"material": "AlN with In on 16.7% of the cation sites, with the dopants in quasi-random arrangement 2, stress-free", "series": ["AlN with 8 In on cation sites, in a cell of 48 formula units, stress-free: the dopants' arrangement changes", "AlN with 8 X on cation sites, in a cell of 48 formula units, with the dopants in quasi-random arrangement 2, stress-free: the element X changes", "AlN with n In on cation sites, in a cell of 48 formula units, with the dopants in quasi-random arrangement 2, stress-free: the number n changes"], "method": "Plane-wave PAW DFT in our DFT code, with static nuclei, in a neutral periodic cell of 48 formula units, Al40In8N48. Structures were searched with the learned potential PET-MAD, which also proposed the steps, and relaxed on r²SCAN+rVV10's forces at the k-point (¼, ¼, ¼). Values in r²SCAN, PBEsol and LDA are each relaxed again in that functional, on its own lattice, and HSE06's are single points on the r²SCAN+rVV10 structures. Energies, gaps and charges are taken on four k-points that include Γ, after a search for lower electronic states, which also tries spin in the main method, and in the others if the gap is narrow. A gap is between the last filled and the first empty level there, a defect's included. The smooth cutoff is centred at 570 eV, or 510 eV in HSE06. The cell's size and c/a are free, and it keeps its hexagonal or cubic shape. The cations are in one fixed quasi-random arrangement. Coordinations are Hoppe's effective ones, with their weighted bond lengths. The layered structure is the wurtzite's own cell, relaxed with each column's mean buckling held at zero, so it needn't be a minimum. Rock salt and zinc blende have a quasi-random arrangement of their own. Two cells' levels are lined up by the mean electrostatic potential at their N atoms. There is no vibrational, surface or interface energy.", "known_errors": ["The checks against measurements give mean differences, for r²SCAN+rVV10 unless another method is named. Our marks were set beforehand. A value's is in brackets, and changes between compositions or stresses have to be within 50% of their size, with 80% going the right way.", "The lattice constant a, against AlScN and GaScN films: 0.8% off on 13 values (mark 1%); the changes are 31% off; 9 of 9 go the right way. This met our marks.", "The ratio c/a, against AlScN, AlBN, GaScN and ZnMgO films: 0.9% off on 20 values (mark 1.5%); the changes are 33% off; 12 of 12 go the right way. This met our marks.", "The HSE06 gap, against AlScN, AlBN, AlYN and ZnMgO films: 12% off on 13 values (mark 10%); the changes are 39% off; 7 of 8 go the right way. This missed our marks.", "The dopant's share past which rock salt is lower than wurtzite, against where it first appears in films: 33% off on 4 values (mark 25%). This missed our marks. It's 49% against 35 to 40% in AlScN, 37% against 58% in ZnMgO, and 19% against 30% in AlCrN.", "Other dopants weren't checked, nor the effects of vacancies or strain.", "VASP's r²SCAN+rVV10 differs by 1% on 7 energies (of 339 meV per formula unit on average).", "In undoped crystals, on 33 energies (of 350 meV per formula unit on average), the differences from the RPA are 3% for r²SCAN+rVV10, 5% for r²SCAN, 9% for PBEsol, 6% for LDA and 4% for HSE06.", "A doped cell's stress-free phases are searched twice, the second time harder. So a lower form may remain.", "Another quasi-random arrangement of the dopants changed 36 energies between phases by 5% on average, and 27 meV per formula unit at most."], "energy_over_the_wurtzite_phase_meV_per_formula_unit": {"layered hexagonal (held flat)": {"r²SCAN+rVV10": 310.2, "r²SCAN": 319.6, "PBEsol": 277.6, "LDA": 281.3, "HSE06": 310.4, "methods_agree_on_the_sign": "yes"}, "rock salt": {"r²SCAN+rVV10": 480.9, "r²SCAN": 524.8, "PBEsol": 399.5, "LDA": 396.3, "HSE06": 489.3, "methods_agree_on_the_sign": "yes"}, "zinc blende": {"r²SCAN+rVV10": 34.3, "r²SCAN": 34.8, "PBEsol": 30.1, "LDA": 29.6, "HSE06": 38.5, "methods_agree_on_the_sign": "yes"}}, "lowest_of_these": {"r²SCAN+rVV10": "wurtzite", "r²SCAN": "wurtzite", "PBEsol": "wurtzite", "LDA": "wurtzite", "HSE06": "wurtzite"}, "changes": {"from": "AlN with In on 16.7% of the cation sites, stress-free", "the wurtzite phase's own energy, in meV per formula unit": {"r²SCAN+rVV10": 1.6, "r²SCAN": 1.6, "PBEsol": 1.5, "LDA": 1.6, "HSE06": 1.6, "methods_agree_on_the_sign": "too close to tell"}, "the layered hexagonal (held flat) phase's energy over the wurtzite phase's, in meV per formula unit": {"r²SCAN+rVV10": -2.1, "r²SCAN": -2.2, "PBEsol": -1.7, "LDA": -1.8, "HSE06": -2.2, "methods_agree_on_the_sign": "too close to tell"}, "the rock salt phase's energy over the wurtzite phase's, in meV per formula unit": {"r²SCAN+rVV10": 11.5, "r²SCAN": 11.2, "PBEsol": 10.6, "LDA": 11.1, "HSE06": 11.2, "methods_agree_on_the_sign": "yes"}, "the zinc blende phase's energy over the wurtzite phase's, in meV per formula unit": {"r²SCAN+rVV10": 0.8, "r²SCAN": 0.8, "PBEsol": 0.5, "LDA": 0.4, "HSE06": 0.7, "methods_agree_on_the_sign": "too close to tell"}, "the wurtzite phase's gap, in eV": {"r²SCAN+rVV10": 0.0, "r²SCAN": 0.01, "PBEsol": 0.0, "LDA": 0.0, "HSE06": 0.0, "methods_agree_on_the_sign": "too close to tell"}, "the wurtzite phase's last filled and first empty levels, in eV": {"HSE06": [-0.02, -0.01]}}, "phases": {"wurtzite": {"search": "PET-MAD relaxed 51 starts, of which 51 kept this phase, and r²SCAN+rVV10 refined 2.", "r²SCAN+rVV10": {"a_A": 3.172, "c_A": 5.102, "c_over_a": 1.608, "mean_u": 0.3804, "least_and_most_buckling_of_a_column_A": [0.39, 0.69], "volume_per_cation_site_A3": 22.23, "by_element": {"Al": {"coordination": 4.0, "bond_A": 1.9, "bader_charge_e": 2.5}, "In": {"coordination": 4.0, "bond_A": 2.114, "bader_charge_e": 1.55}, "N": {"coordination": 3.8, "bond_A": 1.918, "bader_charge_e": -2.34}}}, "r²SCAN": {"a_A": 3.177, "c_A": 5.11}, "PBEsol": {"a_A": 3.179, "c_A": 5.114}, "LDA": {"a_A": 3.153, "c_A": 5.074}, "gap_eV": {"r²SCAN+rVV10": 3.42, "r²SCAN": 3.43, "PBEsol": 2.84, "LDA": 3.05, "HSE06": 4.2}}, "layered hexagonal (held flat)": {"r²SCAN+rVV10": {"a_A": 3.357, "c_A": 4.327, "c_over_a": 1.289, "mean_u": 0.5, "least_and_most_buckling_of_a_column_A": [0.0, 0.0], "volume_per_cation_site_A3": 21.12, "by_element": {"Al": {"coordination": 4.4, "bond_A": 1.951, "bader_charge_e": 2.52}, "In": {"coordination": 4.8, "bond_A": 2.142, "bader_charge_e": 1.66}, "N": {"coordination": 4.3, "bond_A": 1.973, "bader_charge_e": -2.38}}}, "r²SCAN": {"a_A": 3.361, "c_A": 4.338}, "PBEsol": {"a_A": 3.367, "c_A": 4.334}, "LDA": {"a_A": 3.341, "c_A": 4.293}, "gap_eV": {"r²SCAN+rVV10": 2.72, "r²SCAN": 2.73, "PBEsol": 2.19, "LDA": 2.4, "HSE06": 3.49}, "last_filled_and_first_empty_levels'_shifts_from_the_wurtzite_phase_eV": {"HSE06": [1.0, 0.28]}}, "rock salt": {"search": "PET-MAD relaxed 51 starts, of which 51 kept this phase, and r²SCAN+rVV10 refined 2.", "r²SCAN+rVV10": {"a_A": 4.165, "volume_per_cation_site_A3": 18.06, "by_element": {"Al": {"coordination": 5.8, "bond_A": 2.051, "bader_charge_e": 2.53}, "In": {"coordination": 5.9, "bond_A": 2.18, "bader_charge_e": 1.74}, "N": {"coordination": 5.7, "bond_A": 2.067, "bader_charge_e": -2.4}}}, "r²SCAN": {"a_A": 4.171}, "PBEsol": {"a_A": 4.174}, "LDA": {"a_A": 4.139}, "gap_eV": {"r²SCAN+rVV10": 3.65, "r²SCAN": 3.63, "PBEsol": 2.86, "LDA": 2.91, "HSE06": 4.29}, "last_filled_and_first_empty_levels'_shifts_from_the_wurtzite_phase_eV": {"HSE06": [1.15, 1.24]}}, "zinc blende": {"search": "PET-MAD relaxed 51 starts, of which 51 kept this phase, and r²SCAN+rVV10 refined 2.", "r²SCAN+rVV10": {"a_A": 4.464, "volume_per_cation_site_A3": 22.24, "by_element": {"Al": {"coordination": 4.0, "bond_A": 1.9, "bader_charge_e": 2.49}, "In": {"coordination": 4.0, "bond_A": 2.116, "bader_charge_e": 1.52}, "N": {"coordination": 3.8, "bond_A": 1.919, "bader_charge_e": -2.33}}}, "r²SCAN": {"a_A": 4.471}, "PBEsol": {"a_A": 4.474}, "LDA": {"a_A": 4.438}, "gap_eV": {"r²SCAN+rVV10": 3.15, "r²SCAN": 3.16, "PBEsol": 2.6, "LDA": 2.8, "HSE06": 3.92}, "last_filled_and_first_empty_levels'_shifts_from_the_wurtzite_phase_eV": {"HSE06": [0.04, -0.25]}}}, "r²SCAN+rVV10_structure_of_the_wurtzite_phase": {"cell_A": [[9.517, 0.0, 0.0], [0.0, 10.989, 0.0], [0.0, 0.0, 10.204]], "fractional_positions": {"Al": "0.9967 0.0018 0.9950; 0.1569 0.2519 0.9996; 0.0040 0.1694 0.2495; 0.1613 0.4174 0.2544; 0.9971 0.0011 0.5048; 0.1625 0.2543 0.5001; 0.0031 0.1685 0.7493; 0.1611 0.4156 0.7450; 0.9954 0.4982 0.9985; 0.1569 0.7505 0.9991; 0.0012 0.6613 0.2479; 0.1631 0.9157 0.2513; 0.9970 0.5005 0.4990; 0.1594 0.7477 0.4992; 0.0017 0.6652 0.7491; 0.1610 0.9145 0.7505; 0.3288 0.1677 0.2561; 0.4982 0.2539 0.5027; 0.3255 0.1701 0.7480; 0.4998 0.4229 0.7408; 0.3275 0.6726 0.2589; 0.5017 0.9154 0.2569; 0.3283 0.5027 0.5053; 0.5043 0.7453 0.5000; 0.3281 0.6708 0.7418; 0.5022 0.9126 0.7481; 0.6747 0.9986 0.0017; 0.8411 0.2502 0.0040; 0.6679 0.1641 0.2552; 0.8367 0.4166 0.2486; 0.6706 0.9960 0.5027; 0.8374 0.2514 0.4955; 0.8382 0.4186 0.7488; 0.6788 0.5011 0.9939; 0.8397 0.7458 0.9952; 0.6720 0.6639 0.2538; 0.6724 0.5002 0.5043; 0.8359 0.7475 0.5036; 0.6715 0.6645 0.7453; 0.8355 0.9117 0.7497", "In": "0.3282 0.9992 0.0012; 0.5040 0.2512 0.9994; 0.5007 0.4217 0.2572; 0.3313 0.9990 0.4991; 0.3247 0.5027 0.9943; 0.5063 0.7473 0.0006; 0.6711 0.1659 0.7452; 0.8384 0.9150 0.2497", "N": "0.0169 0.0107 0.1804; 0.1677 0.2539 0.1894; 0.0014 0.1653 0.4374; 0.1629 0.4192 0.4424; 0.9988 0.0022 0.6920; 0.1638 0.2508 0.6853; 0.9989 0.1657 0.9378; 0.1452 0.4088 0.9302; 0.0006 0.4970 0.1878; 0.1637 0.7516 0.1891; 0.9974 0.6637 0.4366; 0.1461 0.9082 0.4358; 0.9997 0.5027 0.6863; 0.1619 0.7519 0.6847; 0.0009 0.6615 0.9377; 0.1458 0.9086 0.9342; 0.3324 0.9979 0.2143; 0.4990 0.2365 0.2061; 0.3302 0.1846 0.4392; 0.5007 0.4225 0.4649; 0.3316 0.9988 0.7093; 0.4842 0.2570 0.6880; 0.3145 0.1788 0.9304; 0.5167 0.4303 0.9263; 0.3147 0.5115 0.2030; 0.5010 0.7472 0.2102; 0.3305 0.6691 0.4461; 0.5171 0.9074 0.4398; 0.3272 0.5029 0.6927; 0.5011 0.7461 0.6890; 0.3156 0.6823 0.9246; 0.5178 0.9267 0.9298; 0.6533 0.0042 0.1870; 0.8347 0.2495 0.1940; 0.6674 0.1655 0.4464; 0.8331 0.4165 0.4364; 0.6685 0.9824 0.6849; 0.8522 0.2597 0.6803; 0.6894 0.1592 0.9512; 0.8361 0.4121 0.9378; 0.6825 0.5058 0.1814; 0.8357 0.7339 0.1819; 0.6717 0.6635 0.4421; 0.8355 0.9145 0.4572; 0.6726 0.4995 0.6888; 0.8376 0.7470 0.6902; 0.6871 0.6595 0.9290; 0.8352 0.9125 0.9413"}}, "run_times": ["one phase's search with PET-MAD, and its r²SCAN+rVV10 relaxations in our DFT code, 6 runs (96 atoms): 86 to 345 s each on 8 vCPUs (AMD EPYC, Intel Xeon).", "one route's r²SCAN+rVV10 relaxations and elastic bands in our DFT code, with starts and steps from PET-MAD (96 atoms): 1,170 s on 8 vCPUs (Intel Xeon).", "r²SCAN+rVV10 single points in our DFT code, with a search for lower electronic states and Bader charges (96 atoms): 1,055 s on 8 vCPUs (Intel Xeon).", "the phases, bands and saddle relaxed again in r²SCAN, in our DFT code, with steps from PET-MAD (96 atoms): 761 s on 8 vCPUs (Intel Xeon).", "r²SCAN single points in our DFT code, with a search for lower electronic states (96 atoms): 163 s on 8 vCPUs (Intel Xeon).", "the phases, bands and saddle relaxed again in PBEsol, in our DFT code, with steps from PET-MAD (96 atoms): 327 s on 8 vCPUs (Intel Xeon).", "PBEsol single points in our DFT code, with a search for lower electronic states (96 atoms): 86 s on 8 vCPUs (Intel Xeon).", "the phases, bands and saddle relaxed again in LDA, in our DFT code, with steps from PET-MAD (96 atoms): 214 s on 8 vCPUs (Intel Xeon).", "LDA single points in our DFT code, with a search for lower electronic states (96 atoms): 88 s on 8 vCPUs (Intel Xeon).", "HSE06 single points in our DFT code, with a search for lower electronic states (96 atoms): 689 s on 16 vCPUs (AMD EPYC)."]}